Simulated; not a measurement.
{"formula": "Hf3Co2Zn3", "space_group": "P-62m", "property": "magnetic ground state among collinear orders", "method": {"name": "r²SCAN", "program": "dft", "known_error": "On metals of V to Ni other than oxides and halides in our tests, it told rightly whether a magnet has a net moment or is an antiferromagnet in 82 of 96, made strong magnets' net moments 14% too large on average, and gave moments to 13 of 22 that have no magnetic order. Its competing phases and elements may have used any of our builds. Put on one zero, their energies agreed within 0.13 meV per atom in nine of ten, but about one magnetic run in fifty ended in another state."}, "notes": ["The moments are spins alone, and a site's is that within a sphere whose radius is about 0.4 of its atom's shortest bond.", "The values with spin–orbit coupling rest on a further run, with no atom moved and the spins started along c. All the others leave it out.", "r²SCAN puts the magnetic metals Cr, Fe and Co too low in energy beside many of their compounds, so one that has been made can seem unstable, most of all where that element is among its competing phases.", "Plain r²SCAN's moments in the antiferromagnetic metals that we tested were about right where the measured ones are large, but 1 to 2 μB too high where those are about 2 μB or less. Plain r²SCAN also gives moments, small or large, to many metals that have no magnetic order."], "caution": "Some of these results are doubtful; see the notes after them.", "structure": {"cell": {"a": 6.844, "c": 3.185}, "sites": [["Hf", "3f", 0.4229, 0, 0], ["Co", "2d", "1/3", "2/3", 0.5], ["Zn", "3g", 0.7733, 0, 0.5]], "relaxed_in": "r²SCAN", "starting_structure": "a calculated one from the Alexandria database"}, "values": {"magnetic_order": "antiferromagnetic", "kind_of_order_is_decided_in_this_method": true, "net_moment_μB_per_formula_unit": 0.0, "site_moments_μB": {"Co": [0.78, -0.78]}, "with_spin_orbit": {"sizes_of_spin_moments_μB": {"Co": 0.75}}, "without_it_on_the_same_k_points": {"sizes_of_spin_moments_μB": {"Co": 0.76}}, "list_of_orders": [{"order": "the ground state's order (spins opposed in all of the Co–Co pairs at 3.91 Å)", "energy_meV_per_magnetic_atom": -12.5}, {"order": "spins opposed in 2/3 of the Co–Co pairs at 3.91 Å", "energy_meV_per_magnetic_atom": -8.3}, {"order": "spins opposed in 1/3 of the Co–Co pairs at 3.91 Å (0.5 μB on Co)", "energy_meV_per_magnetic_atom": -2.3}, {"order": "parallel spins (0.3 μB on Co)", "energy_meV_per_magnetic_atom": 0}]}, "ground_state": {"method": "r²SCAN", "program": "dft", "energy_above_hull_meV_per_atom": 55}, "notes_on_the_results": {"notes": ["By their coarse meshes of k-points, the list's energies can be several meV off.", "Spins are parallel out to 3.19 Å, and opposed in all of the Co–Co pairs at 3.95 Å and in all at 5.08 Å. The spins form alternating (100) layers, 2.0 to 4.0 Å apart.", "This is the lowest state found from nine collinear starts. The list's distances and energies, per Co, are from rougher runs with fewer k-points, on the structure relaxed from parallel spins. With the two compared states relaxed and with the full k-points, this state lies 18.5 meV per Co below parallel spins. The list leaves out the state without moments, which lies at +1.7."]}}